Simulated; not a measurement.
{"formula": "MgAu4ZnAl2", "space_group": "R-3m", "property": "plasma frequency and Fermi velocity", "method": {"name": "r²SCAN", "program": "The DFT code and BoltzTraP2 26.3.1", "known_error": "In our tests on 28 metals, its plasma frequencies missed the measured ones by 13% in the median and were mostly too high, most of all in the magnets Fe and FeSn, at 1.7 and 2.6 times the measured."}, "notes": ["BoltzTraP2 interpolated the bands from 396 irreducible k-points. The sums over the Fermi surface are at 300 K, without spin–orbit coupling. The plasma frequency is Drude's, unscreened. All electrons are taken to have one mean free path λ, which isn't calculated. Correlations that make electrons heavier are left out."], "structure": {"cell": {"a": 4.51, "c": 22.135}, "sites": [["Mg", "3a", 0, 0, 0], ["Au", "6c", 0, 0, 0.1268], ["Au", "6c", 0, 0, 0.3778], ["Zn", "3b", 0, 0, 0.5], ["Al", "6c", 0, 0, 0.2513]], "relaxed_in": "r²SCAN", "starting_structure": "a calculated one from the Alexandria database"}, "values": {"plasma_frequency_eV": 7.87, "rms_fermi_velocity_1e5_m_per_s": 13.5, "resistivity_times_mean_free_path_1e-16_ohm_m2": 11.0, "lowest_plasma_frequency_eV": 7.86, "highest_plasma_frequency_eV": 7.89, "resistivity_times_mean_free_path_along_best_axis_1e-16_ohm_m2": 11.0, "resistivity_times_mean_free_path_along_worst_axis_1e-16_ohm_m2": 11.1}, "ground_state": {"method": "r²SCAN", "program": "dft", "energy_above_hull_meV_per_atom": 60, "magnetic_order": "none"}, "notes_on_the_results": {"notes": ["The plasma frequency is 7.86 eV in the ab plane and 7.89 along c, with a root mean square of 7.87. On their own k-mesh, these sums have 0.21 states per eV and atom at the Fermi level.", "The resistivity times λ is 11.0 × 10⁻¹⁶ Ω m² in the ab plane and 11.1 along c, with a harmonic mean of 11.0."]}, "run_times": {"this_property": ["r²SCAN single point with band energies, 2 runs (8 atoms, 392 k-points): 12 s (bands at 58 k-points) and 17 s (bands at 169 k-points) on 4 vCPUs (AMD EPYC).", "r²SCAN single point with band energies, 3 runs (8 atoms, 392 k-points): from 9 s (bands at 396 k-points) to 19 s (bands at 320 k-points) on 16 vCPUs (AMD EPYC), summing to 43 s.", "BoltzTraP2, band interpolation and Boltzmann transport, 3 runs (8 atoms, 6 bands): from 10 s (58 irreducible k-points) to 10 s (396 irreducible k-points) on 4 vCPUs (AMD EPYC), summing to 30 s.", "Together these used 15 vCPU-minutes."]}}